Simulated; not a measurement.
{"property": "the formation energy of a kink in a step, from a kinked vicinal face", "crystal": "RuAl, in the B2 structure", "terrace": "(110)", "step": "the step along [1-11]", "kinked_faces": "(6 5 -2) and (10 7 -2)", "series": ["Kinks in the step along [1-11] on RuAl(110), by the kinks' spacing", "Kinks every 2 periods in the step along [1-11] between the (110) terraces of B2 crystals, by the crystal"], "method": "Plane-wave PAW DFT in VASP 6.6.1, in r²SCAN+rVV10, PBEsol, RPBE and LDA, with the datasets Al and Ru (made for PBE), a cutoff of 400 eV and 0.3 eV of first-order Methfessel–Paxton smearing, from which the energies are extrapolated to none. In rVV10, b is 11.95. PBEsol relaxed the atoms, keeping their symmetry, until no force passed 0.010 eV/Å, with rough real-space projectors and at least 8 k-points in the whole zone. Each method's energy is a single point on that structure, stretched to the method's own bulk lattice, on at least 36 k-points in PBEsol and as dense a mesh in the others. Each slab's energy includes a small correction for the truncation of its Ewald sum. The runs have no spin. There is no spin–orbit, zero-point or thermal term. No reconstruction was tried, though some real faces and edges have one.", "definitions": "At a kink a step moves sideways by one row of atoms. Its energy is that of a vicinal face with regularly kinked steps, less that of its terraces, from flat slabs, and less that of the same length of straight step, from a vicinal face with nearly the same terraces' width and thickness. It includes the kinks' interaction at this spacing. This step has 4 sorts of kink, and the value is their mean, which is half the energy of making a pair with no excess of either element. The energy of one that turns one way, against one that turns the other, depends on our measuring the step's length by perpendicular projection. That of one that ends in either element depends on the chemical potentials, and is given midway between the pure elements' limits. Each slab was cut from the bulk crystal with a centre of inversion, so that its two faces are alike, and no atom is held. Lengths are in Å, and atoms are listed from the outermost in. Neighbours are those within 3.09 Å as cut. An atom's move and the mean change in its distances to them are from the slab as cut. Its d centre is the mean energy of its filled d states, relative to the Fermi level.", "kink_energy_meV": {"r²SCAN+rVV10": 238, "PBEsol": 243, "RPBE": 218, "LDA": 243}, "changes_in_PBEsol's_kink_energy_in_numerical_checks": {"slabs about 9.5 Å thick in place of 12.5": "+57 meV (24%)", "a k-mesh about 1.25 times as coarse each way": "-3 meV (1%)", "slabs about 18 Å thick in place of 12.5": "+23 meV (9%)"}, "trial_with_spin": "In r²SCAN+rVV10, on the relaxation's k-mesh and begun with 1 μB on each transition-metal atom, a thinner kinked slab kept up to 1.15 μB on an atom, and changed in energy by -64 meV for each kink, with its terrace and all that lies beneath.", "straight_step's_energy_at_this_thickness_meV_per_period": {"r²SCAN+rVV10": 897, "PBEsol": 861, "RPBE": 759, "LDA": 875}, "in_PBEsol": {"kinked_slabs": [{"kinks'_spacing_ang": 8.6, "terraces'_mean_width_ang": 8.0, "missing_neighbours_per_kink_beyond_the_straight_step's": 1.33, "fall_in_the_kink's_energy_by_relaxation_meV": 278, "each_kink_has": "0.5 fewer Al atoms than the crystal and its terraces would have", "this_kink's_own_energy_meV": 958, "its_changes_in_numerical_checks": {"slabs about 9.5 Å thick in place of 12.5": "+41 meV (4%)", "a k-mesh about 1.25 times as coarse each way": "-1 meV (0%)", "slabs about 18 Å thick in place of 12.5": "+34 meV (4%)"}, "face": "(6 5 -2)", "atoms": {"Ru": 33, "Al": 32}, "thickness_in_the_terrace's_layers": 6.0, "cell_ang": [[8.933, 0.0, 0.0], [3.97, 8.002, 0.0], [0.0, 0.0, 23.8]], "upper_face's_atoms_that_lack_neighbours": ["Al at 4.67 4.91 17.53; 8 neighbours; moved by +0.21 -0.08 -0.09; bonds -0.9%", "Ru at 11.02 5.47 17.40; 7 neighbours; moved by +0.11 -0.19 -0.41; bonds -6.1%; d centre -2.27 eV", "Al at 9.47 3.39 17.31; 9 neighbours; moved by +0.04 -0.24 +0.05; bonds -0.3%", "Ru at 7.09 4.26 17.23; 8 neighbours; moved by +0.14 -0.05 -0.21; bonds -3.3%; d centre -1.92 eV", "Ru at 3.00 3.02 17.01; 10 neighbours; moved by +0.02 +0.07 -0.06; bonds -1.3%; d centre -2.09 eV", "Al at 5.47 2.29 16.82; 10 neighbours; moved by +0.01 +0.01 -0.06; bonds -1.1%", "Ru at 7.93 1.58 16.66; 10 neighbours; moved by -0.01 -0.02 -0.04; bonds -1.5%; d centre -1.97 eV", "Al at 1.49 0.90 16.54; 10 neighbours; moved by +0.00 -0.02 +0.02; bonds -0.4%", "Ru at 3.95 0.30 16.34; 10 neighbours; moved by -0.02 +0.05 +0.01; bonds -0.6%; d centre -1.88 eV", "Al at 10.35 7.67 16.15; 11 neighbours; moved by -0.07 +0.10 +0.00; bonds -0.2%", "Ru at 3.84 6.88 16.13; 12 neighbours; moved by -0.13 -0.01 +0.16; bonds +0.7%; d centre -2.25 eV", "Ru at 8.97 5.52 15.95; 13 neighbours; moved by +0.03 -0.02 +0.35; bonds +1.9%; d centre -2.50 eV", "Al at 6.40 6.29 15.81; 12 neighbours; moved by -0.05 +0.07 +0.03; bonds +0.0%"]}, {"kinks'_spacing_ang": 8.6, "terraces'_mean_width_ang": 8.0, "missing_neighbours_per_kink_beyond_the_straight_step's": 1.33, "fall_in_the_kink's_energy_by_relaxation_meV": -43, "each_kink_has": "0.5 more Al atoms than the crystal and its terraces would have", "this_kink's_own_energy_meV": -409, "its_changes_in_numerical_checks": {"slabs about 9.5 Å thick in place of 12.5": "+36 meV (9%)", "a k-mesh about 1.25 times as coarse each way": "-4 meV (1%)", "slabs about 18 Å thick in place of 12.5": "+15 meV (4%)"}, "face": "(6 5 -2)", "atoms": {"Al": 33, "Ru": 32}, "thickness_in_the_terrace's_layers": 5.8, "cell_ang": [[8.933, 0.0, 0.0], [3.97, 8.002, 0.0], [0.0, 0.0, 23.8]], "upper_face's_atoms_that_lack_neighbours": ["Al at 11.00 5.59 17.63; 7 neighbours; moved by +0.08 -0.07 -0.18; bonds -2.7%", "Ru at 4.55 4.91 17.45; 8 neighbours; moved by +0.08 -0.08 -0.17; bonds -2.3%; d centre -1.79 eV", "Al at 7.02 4.23 17.35; 8 neighbours; moved by +0.07 -0.07 -0.09; bonds -1.5%", "Ru at 9.47 3.60 17.18; 9 neighbours; moved by +0.04 -0.03 -0.07; bonds -1.0%; d centre -1.82 eV", "Al at 2.99 2.94 16.99; 10 neighbours; moved by +0.01 -0.01 -0.08; bonds -1.1%", "Ru at 5.45 2.28 16.83; 10 neighbours; moved by -0.01 +0.01 -0.05; bonds -0.9%; d centre -1.92 eV", "Al at 7.93 1.61 16.69; 10 neighbours; moved by -0.01 +0.01 -0.01; bonds -0.6%", "Ru at 1.49 0.93 16.49; 10 neighbours; moved by +0.00 +0.01 -0.03; bonds -0.7%; d centre -1.86 eV", "Al at 3.95 0.24 16.35; 10 neighbours; moved by -0.02 +0.00 +0.02; bonds -0.1%", "Ru at 10.41 7.61 16.22; 11 neighbours; moved by -0.01 +0.04 +0.07; bonds +0.2%; d centre -1.97 eV", "Al at 3.92 6.93 15.97; 12 neighbours; moved by -0.05 +0.03 +0.01; bonds -0.4%", "Ru at 6.36 6.23 15.89; 12 neighbours; moved by -0.09 +0.01 +0.11; bonds +0.2%; d centre -2.11 eV", "Al at 8.90 5.57 15.64; 13 neighbours; moved by -0.03 +0.03 +0.05; bonds +0.0%"]}, {"kinks'_spacing_ang": 12.0, "terraces'_mean_width_ang": 8.9, "missing_neighbours_per_kink_beyond_the_straight_step's": 0.67, "fall_in_the_kink's_energy_by_relaxation_meV": 226, "each_kink_has": "0.5 fewer Al atoms than the crystal and its terraces would have", "this_kink's_own_energy_meV": 876, "its_changes_in_numerical_checks": {"slabs about 9.5 Å thick in place of 12.5": "+68 meV (8%)", "a k-mesh about 1.25 times as coarse each way": "-4 meV (0%)", "slabs about 18 Å thick in place of 12.5": "+6 meV (1%)"}, "face": "(10 7 -2)", "atoms": {"Ru": 51, "Al": 50}, "thickness_in_the_terrace's_layers": 6.0, "cell_ang": [[12.277, 0.0, 0.0], [0.0, 8.933, 0.0], [0.0, 0.0, 24.0]], "upper_face's_atoms_that_lack_neighbours": ["Al at 1.31 6.45 17.82; 8 neighbours; moved by +0.22 +0.00 -0.08; bonds -0.7%", "Ru at 3.93 6.87 17.75; 7 neighbours; moved by +0.32 -0.08 -0.27; bonds -4.0%; d centre -1.98 eV", "Ru at 11.00 5.90 17.61; 8 neighbours; moved by +0.16 -0.06 -0.16; bonds -2.0%; d centre -1.81 eV", "Al at 8.37 5.40 17.57; 8 neighbours; moved by +0.06 -0.06 -0.08; bonds -0.8%", "Ru at 5.73 5.07 17.40; 9 neighbours; moved by -0.04 +0.10 -0.14; bonds -1.8%; d centre -1.97 eV", "Al at 3.21 4.41 17.36; 10 neighbours; moved by -0.04 -0.06 -0.06; bonds -0.7%", "Ru at 0.67 4.01 17.26; 10 neighbours; moved by -0.05 +0.04 -0.04; bonds -0.6%; d centre -1.95 eV", "Al at 10.43 3.44 17.11; 10 neighbours; moved by -0.04 -0.03 -0.06; bonds -0.8%", "Ru at 7.92 2.98 17.04; 10 neighbours; moved by -0.02 +0.00 -0.02; bonds -0.1%; d centre -1.85 eV", "Al at 5.40 2.48 16.93; 10 neighbours; moved by -0.02 -0.01 +0.00; bonds +0.3%", "Ru at 2.88 1.99 16.79; 10 neighbours; moved by -0.01 +0.00 -0.02; bonds -0.4%; d centre -1.84 eV", "Al at 0.34 1.49 16.70; 10 neighbours; moved by -0.02 +0.00 +0.01; bonds +0.0%", "Ru at 10.08 1.00 16.55; 10 neighbours; moved by -0.03 +0.01 -0.02; bonds -0.5%; d centre -1.83 eV", "Al at 7.52 0.49 16.48; 10 neighbours; moved by -0.06 -0.01 +0.02; bonds +0.1%", "Ru at 4.95 -0.09 16.42; 11 neighbours; moved by -0.10 -0.09 +0.09; bonds +0.1%; d centre -2.05 eV", "Ru at -0.10 7.91 16.23; 12 neighbours; moved by -0.10 -0.03 +0.14; bonds +0.7%; d centre -2.12 eV", "Al at 2.44 8.45 16.22; 12 neighbours; moved by -0.09 +0.01 +0.00; bonds -0.1%", "Al at 9.67 7.45 16.00; 12 neighbours; moved by -0.08 +0.00 +0.03; bonds +0.0%", "Ru at 7.16 6.94 15.95; 12 neighbours; moved by -0.06 +0.00 +0.09; bonds +0.1%; d centre -2.13 eV", "Al at 4.70 6.42 15.52; 13 neighbours; moved by +0.01 -0.03 -0.21; bonds -1.6%"]}, {"kinks'_spacing_ang": 12.0, "terraces'_mean_width_ang": 8.9, "missing_neighbours_per_kink_beyond_the_straight_step's": 0.67, "fall_in_the_kink's_energy_by_relaxation_meV": -30, "each_kink_has": "0.5 more Al atoms than the crystal and its terraces would have", "this_kink's_own_energy_meV": -454, "its_changes_in_numerical_checks": {"slabs about 9.5 Å thick in place of 12.5": "+84 meV (19%)", "a k-mesh about 1.25 times as coarse each way": "-5 meV (1%)", "slabs about 18 Å thick in place of 12.5": "+37 meV (8%)"}, "face": "(10 7 -2)", "atoms": {"Al": 51, "Ru": 50}, "thickness_in_the_terrace's_layers": 5.9, "cell_ang": [[12.277, 0.0, 0.0], [0.0, 8.933, 0.0], [0.0, 0.0, 24.0]], "upper_face's_atoms_that_lack_neighbours": ["Al at 3.55 6.85 17.87; 7 neighbours; moved by -0.06 -0.10 -0.15; bonds -2.7%", "Ru at 1.10 6.40 17.78; 8 neighbours; moved by +0.02 -0.05 -0.12; bonds -2.4%; d centre -1.73 eV", "Al at 10.91 5.92 17.68; 8 neighbours; moved by +0.08 -0.03 -0.09; bonds -1.8%", "Ru at 8.40 5.37 17.52; 8 neighbours; moved by +0.10 -0.09 -0.14; bonds -2.1%; d centre -1.73 eV", "Al at 5.80 4.90 17.46; 9 neighbours; moved by +0.02 -0.06 -0.08; bonds -0.7%", "Ru at 3.25 4.44 17.37; 10 neighbours; moved by +0.00 -0.02 -0.05; bonds -0.7%; d centre -1.88 eV", "Al at 0.70 3.95 17.25; 10 neighbours; moved by -0.02 -0.02 -0.05; bonds -0.6%", "Ru at 10.43 3.48 17.13; 10 neighbours; moved by -0.04 +0.01 -0.05; bonds -0.7%; d centre -1.90 eV", "Al at 7.92 2.94 16.99; 10 neighbours; moved by -0.03 -0.04 -0.06; bonds -0.8%", "Ru at 5.41 2.47 16.91; 10 neighbours; moved by +0.00 -0.01 -0.03; bonds -0.6%; d centre -1.86 eV", "Al at 2.88 1.99 16.81; 10 neighbours; moved by +0.00 +0.00 +0.00; bonds -0.3%", "Ru at 0.36 1.51 16.68; 10 neighbours; moved by +0.00 +0.02 -0.02; bonds -0.5%; d centre -1.83 eV", "Al at 10.11 1.00 16.57; 10 neighbours; moved by +0.00 +0.00 +0.00; bonds -0.2%", "Ru at 7.59 0.50 16.42; 10 neighbours; moved by +0.00 +0.01 -0.04; bonds -0.6%; d centre -1.84 eV", "Al at 5.02 0.01 16.32; 11 neighbours; moved by -0.03 +0.01 -0.01; bonds -0.1%", "Ru at 2.46 8.46 16.32; 12 neighbours; moved by -0.06 +0.02 +0.11; bonds +0.4%; d centre -2.06 eV", "Al at -0.06 7.95 16.11; 12 neighbours; moved by -0.06 +0.01 +0.02; bonds -0.1%", "Ru at 9.67 7.44 16.07; 12 neighbours; moved by -0.07 +0.00 +0.10; bonds +0.3%; d centre -2.09 eV", "Al at 7.21 6.95 15.86; 12 neighbours; moved by -0.01 +0.00 +0.01; bonds -0.2%", "Ru at 4.73 6.47 15.75; 13 neighbours; moved by +0.04 +0.02 +0.02; bonds -0.1%; d centre -2.26 eV"]}], "straight_slab": {"terraces'_width_ang": 8.5, "face": "(4 3 -1)", "atoms": {"Ru": 21, "Al": 21}, "thickness_in_the_terrace's_layers": 6.0, "cell_ang": [[5.157, 0.0, 0.0], [1.719, 8.766, 0.0], [0.0, 0.0, 23.7]], "upper_face's_atoms_that_lack_neighbours": ["Al at 2.75 6.03 17.61; 8 neighbours; moved by +0.17 -0.04 -0.08; bonds -1.3%", "Ru at 5.31 6.00 17.51; 8 neighbours; moved by +0.15 -0.07 -0.18; bonds -2.7%; d centre -1.87 eV", "Ru at 1.67 3.76 17.06; 10 neighbours; moved by -0.05 +0.05 -0.04; bonds -0.6%; d centre -1.94 eV", "Al at 4.24 3.68 17.05; 10 neighbours; moved by -0.06 -0.03 -0.05; bonds -0.7%", "Al at 0.87 1.36 16.54; 10 neighbours; moved by +0.01 +0.01 +0.02; bonds +0.0%", "Ru at 3.45 1.36 16.50; 10 neighbours; moved by +0.02 +0.01 -0.02; bonds -0.5%; d centre -1.85 eV", "Ru at 1.61 7.76 16.08; 12 neighbours; moved by -0.11 +0.00 +0.14; bonds +0.6%; d centre -2.13 eV", "Al at 4.20 7.79 15.96; 12 neighbours; moved by -0.09 +0.04 +0.02; bonds -0.1%"]}}, "bulk_lattices_ang": {"r²SCAN+rVV10": {"a": 2.981}, "PBEsol": {"a": 2.978}, "RPBE": {"a": 3.02}, "LDA": {"a": 2.961}}, "doubts": ["Some of these results are doubtful; see the notes after them."], "notes_on_the_results": {"doubts": ["In r²SCAN+rVV10, spin lowers a thinner kinked slab by 64 meV for each kink, so that method's values, which are without spin, aren't of its lowest state. The other methods weren't tried with spin.", "In at least one method the cheapest pair of kinks has a negative energy, which would make the straight step unstable, unless it comes from numerical error or from the kinks' interaction at this close spacing.", "A distance between neighbours changes by 15% as the (6 5 -2) slab relaxes, so its energy may include a rearrangement that the flat slabs can't make."]}, "run_times": ["r²SCAN+rVV10 fit of a bulk lattice, in VASP, 3 runs (1 to 2 atoms): 104 to 517 s each on 16 vCPUs (AMD EPYC).", "PBEsol fit of a bulk lattice, in VASP, 3 runs (1 to 2 atoms): 15 to 189 s each on 16 vCPUs (AMD EPYC).", "RPBE fit of a bulk lattice, in VASP, 3 runs (1 to 2 atoms): 18 to 158 s each on 16 vCPUs (AMD EPYC, Intel Xeon).", "LDA fit of a bulk lattice, in VASP, 3 runs (1 to 2 atoms): 18 to 156 s each on 16 vCPUs (AMD EPYC).", "PBEsol relaxation of a slab, in VASP, 15 runs (32 to 145 atoms): 347 to 3,449 s each on 32 vCPUs (AMD EPYC, Intel Xeon).", "r²SCAN+rVV10 single point of a slab, in VASP, 7 runs (42 to 101 atoms): 186 to 22,303 s each on 32 vCPUs (AMD EPYC).", "PBEsol relaxation of a slab, in VASP, 9 runs (8 to 24 atoms): 111 to 1,452 s each on 16 vCPUs (AMD EPYC, Intel Xeon).", "r²SCAN+rVV10 single point of a slab, in VASP, 9 runs (8 to 24 atoms): 397 to 4,839 s each on 16 vCPUs (AMD EPYC, Intel Xeon).", "PBEsol single point of a slab, in VASP, 20 runs (32 to 145 atoms): 464 to 13,230 s each on 32 vCPUs (AMD EPYC, Intel Xeon).", "PBEsol single point of a slab, in VASP, 9 runs (8 to 24 atoms): 144 to 1,355 s each on 16 vCPUs (AMD EPYC, Intel Xeon).", "RPBE single point of a slab, in VASP, 5 runs (42 to 101 atoms): 856 to 7,856 s each on 32 vCPUs (AMD EPYC, Intel Xeon).", "RPBE single point of a slab, in VASP, 9 runs (8 to 24 atoms): 93 to 2,835 s each on 16 vCPUs (AMD EPYC, Intel Xeon).", "LDA single point of a slab, in VASP, 5 runs (42 to 101 atoms): 678 to 5,203 s each on 32 vCPUs (AMD EPYC).", "LDA single point of a slab, in VASP, 9 runs (8 to 24 atoms): 147 to 1,608 s each on 16 vCPUs (AMD EPYC, Intel Xeon)."]}